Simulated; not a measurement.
{"material": "amorphous SiO₂", "defect": "Sn in place of Si", "method": "These results are calculated by density functional theory, in the hybrid HSE06 unless a key names another functional. The film is modelled by 6 periodic cells, with no surface, which were chosen from 12 for a low energy, a wide gap and few dangling bonds. First the learned potential PET-MAD-S 1.6 quenched them from the melt at about 80 K/ps, with springs to keep hot anions from pairing. r²SCAN then aged each by keeping whichever of over 100 local disturbances lowered it, and r²SCAN+rVV10 relaxed it to zero stress. Plain r²SCAN then relaxed its atoms once more. Each site is a random Si atom of a cell. The film only relaxes about the defect, and isn't melted or annealed with it, so an impurity that was there during growth may be bonded otherwise. Our plane-wave PAW DFT code relaxed each charge at fixed volume and spin, first in r²SCAN (500 eV) from distorted starts and from the neighbouring charges' structures, and then in HSE06 (450 eV) from the best of those, at the k-point (¼, ¼, ¼), with Γ too for the band edges. Spin–orbit coupling and zero-point motion are left out. Charged cells have Kumagai and Oba's correction, and vertical levels that of Gake et al., both in our own code, with the film's dielectric constants from perturbation theory in r²SCAN, at Γ in one to three of its cells.", "known_error": "In our tests, mostly on vacancies, H and main-group guests in oxides and nitrides, a site's thermodynamic level in HSE06 moved by 0.05 eV in VASP at the same structures (root mean square), by 0.2 in a cell four times as large, and by 0.2 with 60% more starts, which moved a mean of six sites by 0.1. Most hardly moved, and a few by 1 eV or more. Those starts moved HSE06's vertical levels by 0.4 eV, and formation energies in both HSE06 and r²SCAN by 0.2, apart from two sites in Si₃N₄. Where we compared them, HSE06's gaps of such cells lay from about 1.5 eV under measured ones (SiO₂ and AlN) to about 1 over (Nb₂O₅), so whether a level near an edge is in a real film's gap isn't settled.", "check_against_measurements": "In HSE06, eleven vertical levels in amorphous oxides were 0.9 eV from measured absorption, photoemission and detrapping energies (root mean square), which misses our bar of 0.6, though an absorption also has the attraction that these leave out. The error in a change was 1.2 eV, against 2.1 for predicting none. HSE06's thermodynamic levels in two silicate glasses failed against redox potentials in melts: under 80% of pairs were in order, and changes were worse than predicting none. A melt compensates each charge and these cells don't, and the errors follow the defect's charge, by about 1 eV for each unit.", "warnings": ["Some of these results are doubtful; see the notes after them."], "definitions": "A level is the Fermi level at which two relaxed charges are equal in energy, whatever barrier lies between them. A vertical level keeps the atoms of its first charge, and has no attraction between electron and hole. Each method's edges are its own highest filled and lowest empty levels of the same cell with nothing added. They can be tail states, and they and the film's own traps can lie on the miscoordinated atoms that a fast quench leaves. U is the level at which a charge gains an electron less that at which it loses one. It is given only at sites where every carrier is on or beside the defect, and the spin on the Sn changes in both steps with no bond between anions made or broken, so its mean needn't be the difference of the mean levels. A carrier counts as spread if under about half of it lies in a sphere of 15 atoms' volume. So small a cell can't hold a shallow, hydrogen-like state. A state with no unpaired electron is spin-restricted. Each method has its own state of each charge, which is the lowest that it found, except that one with a spread carrier has to be 0.7 eV lower to count, and one with a carrier trapped elsewhere 0.5 eV. Charges that weren't tried can be lower, as the film itself can trap further carriers. A bond is any contact within 0.45 Å of the covalent radii's sum that no third atom bridges at over 80°. Formation energies have the Fermi level at the method's own valence edge, and exchange atoms with grey Sn and Si. They leave out what the glass itself gained, where undoing the defect shows a gain. If the Sn held all the change, its formal valence would be the charge plus 4. An atom's spin or share is that in its Voronoi cell.", "charges_tried": ["+1", "0", "−1", "−2"], "site": "2 of 6", "place_angstrom": [2.64, 4.81, 10.9], "bonds_of_the_Si_that_was_there_in_r2scan": "O at 1.60, O at 1.61, O at 1.62, O at 1.63 Å", "the_host_cells_atoms_by_number_of_bonds_in_r2scan": {"O": {"2": 72}, "Si": {"4": 36}}, "structure_before_relaxing_made_from_the_r2scan_host": {"lattice_angstrom": [[11.727, 0.015, -0.007], [0.015, 11.403, 0.171], [-0.007, 0.171, 11.573]], "positions_angstrom": {"O1": [3.82, 2.45, 1.67], "O2": [4.86, 1.62, 11.24], "O3": [5.85, 9.45, 1.54], "O4": [7.17, 10.68, 3.38], "O5": [0.85, 3.22, 7.81], "O6": [8.36, 8.76, 2.03], "O7": [6.43, 3.31, 5.99], "O8": [9.11, 4.17, 11.43], "O9": [11.18, 3.27, 10.03], "O10": [3.22, 9.47, 1.35], "O11": [8.32, 3.77, 4.19], "O12": [1.16, 5.36, 11.24], "O13": [7.91, 1.78, 7.53], "O14": [8.79, 6.46, 0.84], "O15": [11.63, 5.28, 2.88], "O16": [5.78, 6.83, 11.23], "O17": [3.09, 5.37, 9.44], "O18": [7.32, 2.04, 10.7], "O19": [3.64, 5.29, 0.4], "O20": [8.17, 5.28, 6.36], "O21": [9.35, 11.15, 6.89], "O22": [2.46, 0.52, 0.26], "O23": [4.16, 6.84, 4.23], "O24": [1.59, 3.27, 2.78], "O25": [9.71, 1.6, 11.51], "O26": [4.35, 0.02, 2.32], "O27": [10.11, 4.2, 7.78], "O28": [1.82, 3.36, 5.32], "O29": [9.74, 2.1, 5.67], "O30": [3.39, 2.97, 7.4], "O31": [10.5, 1.63, 8.13], "O32": [2.71, 7.66, 7.98], "O33": [7.91, 6.12, 9.99], "O34": [2.26, 5.29, 6.94], "O35": [10.15, 9.5, 11.03], "O36": [11.37, 3.28, 1.02], "O37": [10.45, 6.17, 10.46], "O38": [9.48, 6.71, 3.33], "O39": [6.07, 1.78, 3.05], "O40": [0.41, 8.67, 6.94], "O41": [2.91, 10.07, 10.35], "O42": [8.49, 11.21, 10.05], "O43": [2.39, 10.21, 7.74], "O44": [5.48, 5.63, 2.1], "O45": [10.49, 5.0, 5.21], "O46": [3.56, 0.79, 8.89], "O47": [9.61, 8.83, 5.98], "O48": [8.69, 1.38, 3.32], "O49": [3.83, 4.37, 3.79], "O50": [10.86, 8.05, 1.54], "O51": [5.88, 4.16, 11.47], "O52": [2.65, 8.63, 5.55], "O53": [0.72, 6.24, 8.84], "O54": [0.58, 7.9, 10.9], "O55": [0.8, 9.96, 0.5], "O56": [4.88, 9.89, 8.46], "O57": [7.2, 9.56, 7.13], "O58": [11.51, 7.32, 4.8], "O59": [6.25, 5.4, 4.52], "O60": [7.83, 11.16, 0.94], "O61": [7.63, 8.71, 10.56], "O62": [7.03, 0.81, 5.27], "O63": [10.34, 6.71, 7.13], "O64": [10.8, 2.86, 3.47], "O65": [5.33, 1.24, 7.14], "O66": [3.54, 1.84, 4.09], "O67": [5.32, 2.93, 9.14], "O68": [4.46, 9.29, 3.81], "O69": [5.12, 8.33, 6.26], "O70": [9.31, 9.15, 8.58], "O71": [6.15, 7.63, 8.66], "O72": [2.7, 3.19, 10.94], "Si73": [8.33, 0.85, 11.11], "Si74": [0.28, 6.41, 10.38], "Si75": [0.06, 3.68, 2.53], "Si76": [5.88, 2.74, 10.65], "Si77": [4.47, 9.85, 2.3], "Si78": [10.8, 6.07, 4.03], "Si79": [5.82, 8.86, 7.63], "Si80": [11.47, 8.79, 0.22], "Si81": [9.37, 1.3, 7.03], "Si82": [6.67, 1.8, 6.49], "Si83": [3.46, 10.57, 8.91], "Si84": [10.33, 3.1, 11.4], "Si85": [8.88, 9.63, 10.06], "Si86": [6.84, 7.34, 10.1], "Si87": [11.11, 3.1, 8.43], "Si88": [3.4, 1.83, 0.23], "Si89": [8.82, 9.66, 7.13], "Si90": [2.02, 8.8, 7.04], "Si91": [7.33, 9.98, 1.93], "Si92": [4.92, 5.55, 3.63], "Si93": [2.36, 10.31, 0.25], "Si94": [4.12, 8.26, 4.99], "Si95": [10.93, 7.91, 6.2], "Si96": [4.49, 1.52, 2.82], "Si97": [7.23, 0.81, 3.68], "Si98": [7.3, 4.45, 5.26], "Si99": [9.41, 2.56, 4.17], "Si100": [9.04, 5.75, 11.09], "Si101": [2.69, 3.24, 3.97], "Si102": [2.24, 6.15, 8.3], "Si103": [4.38, 2.0, 8.19], "Si104": [9.36, 7.51, 1.93], "Si105": [5.25, 5.38, 0.51], "Si106": [9.77, 5.28, 6.65], "Si107": [2.07, 3.68, 6.87], "Sn108": [2.64, 4.81, 10.9]}}, "gap_in_hse06_ev": 7.51, "gap_in_r2scan_ev": 6.36, "levels": [{"charges": "+1/0", "above_valence_edge_in_hse06_ev": -0.11, "below_conduction_edge_in_hse06_ev": 7.62, "above_valence_edge_in_r2scan_ev": -0.32, "notes_on_hse06": ["Here it lies below the valence edge, so charge +1 is at best metastable.", "Here the spin changes on the atoms beside the Sn, and hardly on the Sn itself."]}, {"charges": "0/−1", "above_valence_edge_in_hse06_ev": 5.88, "below_conduction_edge_in_hse06_ev": 1.63, "above_valence_edge_in_r2scan_ev": 4.85}, {"charges": "−1/−2", "above_valence_edge_in_hse06_ev": 5.91, "below_conduction_edge_in_hse06_ev": 1.6, "above_valence_edge_in_r2scan_ev": 5.09}], "vertical_levels": [{"from_charge": "+1", "to_charge": "0", "above_valence_edge_in_hse06_ev": 1.5, "below_conduction_edge_in_hse06_ev": 6.01}, {"from_charge": "0", "to_charge": "−1", "above_valence_edge_in_hse06_ev": 7.42, "below_conduction_edge_in_hse06_ev": 0.09}, {"from_charge": "−1", "to_charge": "0", "above_valence_edge_in_hse06_ev": 4.06, "below_conduction_edge_in_hse06_ev": 3.45}, {"from_charge": "−1", "to_charge": "−2", "above_valence_edge_in_hse06_ev": 7.97, "below_conduction_edge_in_hse06_ev": -0.46, "notes_on_hse06": ["Here it lies within the conduction band."]}, {"from_charge": "−2", "to_charge": "−1", "above_valence_edge_in_hse06_ev": 4.21, "below_conduction_edge_in_hse06_ev": 3.3}], "u_by_charge_in_hse06_ev": {"−1": 0.03}, "states_in_hse06": [{"charge": "+1", "unpaired_electrons": 1, "carriers": "on or beside the defect", "formation_energy_in_r2scan_ev": 5.45, "correction_included_in_hse06_ev": 0.53, "bonds_of_the_added_Sn": "O at 1.88, O at 1.89, O at 1.95, O at 2.03 Å", "atoms_with_most_spin": [{"atom": "O19", "spin": 0.67, "from_the_added_atom_angstrom": 2.0, "bonds": "Si at 1.67, Sn at 2.03 Å"}, {"atom": "O44", "spin": 0.2, "from_the_added_atom_angstrom": 4.2, "bonds": "Si at 1.62, Si at 1.67 Å"}], "other_minima": [{"uncorrected_energy_over_this_in_hse06_ev": -0.35, "unpaired_electrons": 1, "carriers": "some trapped elsewhere in the film"}], "unpaired_electrons_tried_in_either_method": [1], "starts": {"HSE06": 3, "r²SCAN": 9}, "largest_force_ev_per_angstrom": 0.026, "relaxed_positions_of_atoms_that_moved_over_0.15_angstrom": {"O1": [3.72, 2.22, 1.76], "O10": [3.31, 9.23, 1.3], "O12": [0.74, 5.71, 11.42], "O17": [3.21, 5.52, 9.47], "O18": [7.33, 2.16, 10.81], "O19": [3.59, 5.59, 0.46], "O22": [2.59, 0.25, 0.3], "O23": [3.99, 6.63, 4.45], "O26": [4.17, -0.22, 2.56], "O33": [7.74, 6.03, 10.0], "O35": [10.07, 9.76, 11.09], "O37": [10.24, 6.3, 10.14], "O39": [5.94, 1.6, 3.11], "O41": [2.94, 9.91, 10.3], "O42": [8.33, 11.28, 10.06], "O44": [5.24, 5.63, 2.14], "O49": [3.84, 4.19, 3.81], "O50": [10.84, 7.98, 1.35], "O51": [5.72, 4.19, 11.53], "O54": [0.31, 8.12, 10.51], "O55": [0.86, 9.83, 0.52], "O64": [10.71, 2.85, 3.35], "O66": [3.41, 1.71, 4.19], "O68": [4.64, 8.9, 3.68], "O72": [2.59, 2.83, 10.97], "Si74": [0.06, 6.58, 10.21], "Si77": [4.51, 9.68, 2.29], "Si80": [11.39, 8.87, 0.11], "Si88": [3.43, 1.59, 0.3], "Si92": [4.82, 5.46, 3.74], "Si93": [2.43, 10.08, 0.23], "Si96": [4.36, 1.31, 2.94], "Sn108": [2.25, 4.67, 10.95]}}, {"charge": "0", "unpaired_electrons": 0, "lowest_of_the_charges_tried_at_fermi_levels": "below 5.88 eV", "formation_energy_in_r2scan_ev": 5.13, "bonds_of_the_added_Sn": "O at 1.90, O at 1.91, O at 1.92, O at 1.94 Å", "unpaired_electrons_tried_in_either_method": [0], "starts": {"HSE06": 2, "r²SCAN": 7}, "largest_force_ev_per_angstrom": 0.022, "relaxed_positions_of_atoms_that_moved_over_0.15_angstrom": {"O1": [3.72, 2.26, 1.73], "O3": [5.89, 9.58, 1.47], "O10": [3.3, 9.3, 1.28], "O12": [0.8, 5.61, 11.36], "O17": [3.27, 5.63, 9.4], "O19": [3.65, 5.43, 0.76], "O22": [2.54, 0.33, 0.28], "O23": [4.05, 6.68, 4.39], "O26": [4.16, -0.16, 2.53], "O27": [10.24, 4.18, 7.7], "O31": [10.62, 1.62, 8.05], "O32": [2.66, 7.74, 7.86], "O33": [7.75, 6.05, 9.99], "O35": [10.07, 9.7, 11.09], "O37": [10.27, 6.27, 10.14], "O39": [5.96, 1.62, 3.09], "O40": [0.41, 8.76, 6.79], "O42": [8.33, 11.25, 10.07], "O44": [5.61, 5.67, 2.25], "O51": [5.77, 4.19, 11.59], "O52": [2.71, 8.76, 5.47], "O54": [0.34, 8.07, 10.58], "O59": [6.23, 5.4, 4.68], "O65": [5.45, 1.22, 7.31], "O68": [4.64, 8.99, 3.69], "O72": [2.61, 2.93, 10.94], "Si74": [0.11, 6.53, 10.22], "Si88": [3.4, 1.67, 0.26], "Si93": [2.41, 10.15, 0.21], "Si96": [4.37, 1.36, 2.91], "Si105": [5.26, 5.44, 0.68], "Sn108": [2.51, 4.84, 11.01]}}, {"charge": "−1", "unpaired_electrons": 1, "carriers": "on or beside the defect", "lowest_of_the_charges_tried_at_fermi_levels": "above 5.88 eV and below 5.91 eV", "formation_energy_in_r2scan_ev": 9.97, "correction_included_in_hse06_ev": 0.28, "bonds_of_the_added_Sn": "O at 1.96, O at 2.04, O at 2.06, O at 2.08 Å", "atoms_with_most_spin": [{"atom": "Sn108", "spin": 0.46}, {"atom": "O12", "spin": 0.16, "from_the_added_atom_angstrom": 2.1, "bonds": "Si at 1.58, Sn at 2.06 Å"}, {"atom": "O72", "spin": 0.16, "from_the_added_atom_angstrom": 2.1, "bonds": "Si at 1.58, Sn at 2.08 Å"}], "unpaired_electrons_tried_in_either_method": [1], "starts": {"HSE06": 1, "r²SCAN": 12}, "largest_force_ev_per_angstrom": 0.037, "relaxed_positions_of_atoms_that_moved_over_0.15_angstrom": {"O1": [3.62, 2.15, 1.7], "O2": [5.07, 1.48, 11.46], "O3": [5.87, 9.59, 1.49], "O10": [3.29, 9.2, 1.3], "O12": [0.78, 6.09, 11.51], "O17": [3.18, 5.61, 9.57], "O18": [7.4, 2.2, 10.88], "O19": [3.58, 5.34, 0.75], "O22": [2.64, 0.21, 0.23], "O23": [3.97, 6.61, 4.39], "O26": [4.09, -0.26, 2.62], "O30": [3.42, 2.89, 7.55], "O33": [7.73, 6.02, 10.03], "O34": [2.37, 5.27, 7.06], "O35": [9.96, 9.85, 11.18], "O37": [10.25, 6.21, 10.11], "O39": [5.89, 1.57, 3.05], "O41": [2.94, 9.82, 10.28], "O42": [8.23, 11.28, 10.1], "O44": [5.56, 5.67, 2.22], "O46": [3.64, 0.65, 9.0], "O48": [8.54, 1.42, 3.31], "O49": [3.91, 4.2, 3.74], "O50": [10.82, 8.07, 1.36], "O51": [5.78, 4.17, 11.61], "O54": [0.05, 8.27, 10.34], "O55": [0.85, 9.82, 0.46], "O60": [7.9, 11.25, 1.06], "O64": [10.65, 2.9, 3.36], "O66": [3.42, 1.74, 4.17], "O67": [5.37, 2.84, 9.3], "O68": [4.65, 8.88, 3.69], "O70": [9.29, 9.29, 8.67], "O72": [2.95, 2.79, 10.7], "Si74": [0.06, 6.66, 10.22], "Si76": [5.89, 2.74, 10.83], "Si77": [4.47, 9.67, 2.3], "Si80": [11.32, 8.92, 0.07], "Si85": [8.74, 9.74, 10.12], "Si88": [3.5, 1.56, 0.18], "Si93": [2.44, 10.04, 0.19], "Si94": [4.13, 8.1, 4.99], "Si96": [4.3, 1.3, 2.89], "Si103": [4.4, 1.94, 8.36], "Si105": [5.16, 5.41, 0.64], "Sn108": [2.25, 4.7, 11.13]}}, {"charge": "−2", "unpaired_electrons": 0, "carriers": "on or beside the defect", "lowest_of_the_charges_tried_at_fermi_levels": "above 5.91 eV", "formation_energy_in_r2scan_ev": 15.06, "correction_included_in_hse06_ev": 1.27, "bonds_of_the_added_Sn": "O at 2.01, O at 2.10, O at 2.13 Å", "unpaired_electrons_tried_in_either_method": [0, 2], "starts": {"HSE06": 1, "r²SCAN": 16}, "largest_force_ev_per_angstrom": 0.028, "relaxed_positions_of_atoms_that_moved_over_0.15_angstrom": {"O1": [3.53, 2.08, 1.44], "O2": [5.25, 1.43, 11.48], "O3": [5.9, 9.6, 1.47], "O5": [0.69, 3.18, 7.69], "O7": [6.32, 3.39, 6.11], "O10": [3.33, 9.1, 1.28], "O11": [8.15, 3.87, 4.24], "O12": [1.05, 6.41, 11.51], "O13": [7.75, 1.78, 7.52], "O17": [3.23, 5.57, 9.56], "O18": [7.53, 2.25, 10.94], "O19": [3.68, 5.5, 0.73], "O21": [9.16, 11.22, 6.73], "O22": [2.77, 0.06, 0.07], "O23": [3.92, 6.63, 4.25], "O24": [1.47, 3.25, 2.95], "O26": [4.05, -0.27, 2.51], "O28": [1.98, 3.33, 5.45], "O29": [9.6, 2.2, 5.67], "O30": [3.24, 2.87, 7.74], "O31": [10.33, 1.65, 8.09], "O35": [9.97, 9.95, 11.18], "O37": [10.43, 6.07, 10.29], "O39": [5.81, 1.59, 2.91], "O41": [3.0, 9.58, 10.22], "O42": [8.2, 11.32, 10.13], "O44": [5.66, 5.65, 2.22], "O46": [3.77, 0.43, 9.08], "O48": [8.41, 1.47, 3.41], "O49": [3.9, 4.19, 3.68], "O50": [10.81, 8.12, 1.34], "O51": [5.83, 4.17, 11.64], "O54": [-0.12, 8.32, 10.24], "O55": [0.91, 9.75, 0.4], "O56": [4.94, 9.66, 8.32], "O57": [7.26, 9.34, 7.05], "O59": [6.11, 5.48, 4.68], "O60": [7.94, 11.27, 1.11], "O62": [6.65, 0.91, 5.31], "O64": [10.57, 2.9, 3.39], "O65": [5.11, 1.38, 7.37], "O66": [3.37, 1.72, 3.99], "O67": [5.54, 2.83, 9.3], "O68": [4.69, 8.93, 3.68], "O69": [5.2, 8.06, 6.18], "O70": [9.33, 9.44, 8.62], "O71": [6.23, 7.46, 8.63], "O72": [3.29, 2.45, 10.22], "Si74": [0.17, 6.73, 10.26], "Si76": [6.0, 2.76, 10.84], "Si77": [4.49, 9.65, 2.27], "Si79": [5.88, 8.62, 7.54], "Si80": [11.31, 8.95, 0.03], "Si81": [9.2, 1.35, 6.98], "Si82": [6.4, 1.86, 6.62], "Si83": [3.57, 10.32, 8.87], "Si85": [8.78, 9.8, 10.09], "Si88": [3.63, 1.41, -0.06], "Si93": [2.51, 9.89, 0.11], "Si94": [4.15, 8.07, 4.93], "Si96": [4.22, 1.3, 2.69], "Si97": [6.97, 0.81, 3.75], "Si98": [7.18, 4.53, 5.37], "Si99": [9.2, 2.64, 4.17], "Si102": [2.35, 6.16, 8.4], "Si103": [4.21, 2.0, 8.71], "Si107": [2.08, 3.64, 7.02], "Sn108": [2.26, 4.71, 11.25]}}], "notes_on_the_results": {"warnings": ["HSE06 often shares a hole between two O in silica, as at five of our six sites of Al there, where spin resonance finds it on one."]}}